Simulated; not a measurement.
{"formula": "HfI4", "space_group": "C2/c", "property": "spin–orbit splittings at the band edges", "method": {"name": "r²SCAN with spin–orbit coupling", "program": "dft", "known_error": "In our tests on 11 semiconductors with no atom heavier than tellurium, r²SCAN's split-off energies were typically 5% under the measured ones (in Carrier and Wei, arXiv:cond-mat/0403409), while its gaps are usually too narrow, and its spin splittings have had only one test against measurement (Sakano et al., arXiv:1205.3005)."}, "notes": ["The bands, and so the gap, were made self-consistent with spin–orbit coupling, with no atom moved.", "The crystal has an inversion, which with time reversal keeps every level twofold, so no band's spins are split.", "The remaining notes are on the crystal's structure and ground state.", "The gap of a halide in r²SCAN+rVV10 is typically 25 to 35% too narrow, by our tests.", "With spin–orbit coupling a gap in r²SCAN+rVV10 is usually too narrow, so it needn't be nearer the real one than the gap without."], "caution": "The crystal's structure or ground state is in some doubt; see the notes after the results.", "structure": {"cell": {"a": 11.801, "b": 11.813, "c": 12.918, "beta": 116.36}, "sites": [["Hf", "8f", 0.0772, 0.1385, 0.1248], ["I", "8f", 0.0535, 0.3658, 0.115], ["I", "8f", 0.0633, 0.1161, 0.6201], ["I", "8f", 0.1742, 0.1172, 0.37], ["I", "8f", 0.1898, 0.3759, 0.8645]], "relaxed_in": "r²SCAN+rVV10", "starting_structure": "a measured one from the Crystallography Open Database"}, "values": {"r²SCAN_gap_without_the_coupling_eV": 2.33, "r²SCAN_gap_with_the_coupling_eV": 2.05, "valence_top_at": "Γ", "conduction_bottom_at": "Γ", "valence_spin_splitting_meV": 0, "valence_spin_splitting_coefficient_α_eV_Å": 0, "conduction_spin_splitting_meV": 0, "conduction_spin_splitting_coefficient_α_eV_Å": 0}, "ground_state": {"method": "r²SCAN+rVV10", "program": "dft", "energy_above_hull_meV_per_atom": 0, "magnetic_order": "none"}, "notes_on_the_results": {"notes": ["Without the coupling, neither edge is a threefold level that lies clear of the other bands, so no split-off energy is given.", "The remaining notes are on the crystal's structure and ground state.", "The ground state's band edges weren't searched for again with spin–orbit coupling, so its gap with that may be too wide."]}, "run_times": {"this_property": ["r²SCAN single point (20 atoms, 12 k-points): 16 s on 4 vCPUs (AMD EPYC).", "r²SCAN single point (20 atoms, 75 k-points): 20 s on 16 vCPUs (AMD EPYC).", "r²SCAN single point with band energies (20 atoms, 12 k-points, bands at 42 k-points): 37 s on 16 vCPUs (AMD EPYC).", "r²SCAN single point with band energies (20 atoms, 12 k-points, bands at 5 k-points): 25 s on 4 vCPUs (AMD EPYC).", "r²SCAN+SOC single point with band energies (20 atoms, 12 k-points, with a search for the band edges over many further k-points): 55 s on 16 vCPUs (AMD EPYC).", "Together these used 33 vCPU-minutes."]}}